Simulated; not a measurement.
{"formula": "ScNbNi14", "space_group": "P4/mmm", "property": "electric field gradients and quadrupole couplings", "method": {"name": "r²SCAN", "program": "our DFT code", "known_error": "In our tests on 74 crystals, none a known magnet or with a U, 83 quadrupole couplings lay typically 10% from the measured ones, but small ones can be far off, and in four salts with nearly degenerate d orbitals Fe's Mössbauer splittings were mostly 1.6 to 3 times too large."}, "notes": ["The gradients are for atoms at rest. Vzz is the tensor's principal value of largest size. A coupling is the size of eQVzz/h, for the isotope's tabulated quadrupole moment Q (Stone, IAEA, INDC(NDS)-0833, 2021). A site's number counts its element's sites in the structure's order.", "The gradient at Ni1, Ni3, Ni4 and Ni5 is less sure than the known error says. In our repeats of gradients over 0.3 × 10²¹ V/m² that passed our other checks, our DFT code's and VASP's sizes differed by over a quarter at 17 of 48 sites of Ni and 12 of 44 of Ir, against 4% of all others.", "The gradients are those of the magnetic state, whose order, uneven filling of the orbitals or slight distortion can give a site a gradient or an asymmetry that the structure's symmetry forbids. Where it makes a site's atoms differ, the largest is given. An NQR line leaves out the hyperfine field of that order, which would split it.", "The remaining notes are on the crystal's structure and ground state.", "r²SCAN can give a metal moments that are too large, or that the real one lacks, and can choose the wrong order."], "caution": "Some of these results are doubtful; see the notes after them.", "structure": {"cell": {"a": 5.059, "c": 7.114}, "sites": [["Sc", "1a", 0, 0, 0], ["Nb", "1c", 0.5, 0.5, 0], ["Ni", "1b", 0, 0, 0.5], ["Ni", "1d", 0.5, 0.5, 0.5], ["Ni", "2e", 0, 0.5, 0.5], ["Ni", "2f", 0, 0.5, 0], ["Ni", "8r", 0.2522, 0.2522, 0.2633]], "relaxed_in": "r²SCAN", "starting_structure": "a calculated one from the Alexandria database"}, "values": {"sites": {"Sc": {"Vzz_1e21_V_per_m2": -0.1, "asymmetry": 0.0, "isotope": "45Sc", "quadrupole_coupling_size_MHz": 0.551, "highest_NQR_line_MHz": 0.118}, "Nb": {"Vzz_1e21_V_per_m2": -0.99, "asymmetry": 0.0, "Vzz_axis": "along c", "isotope": "93Nb", "quadrupole_coupling_size_MHz": 7.63, "highest_NQR_line_MHz": 1.27}, "Ni1": {"Vzz_1e21_V_per_m2": -3.29, "asymmetry": 0.0, "isotope": "61Ni", "quadrupole_coupling_size_MHz": 12.9, "highest_NQR_line_MHz": 6.44}, "Ni2": {"Vzz_1e21_V_per_m2": null}, "Ni3": {"Vzz_1e21_V_per_m2": 1.83, "asymmetry": 0.3, "isotope": "61Ni", "quadrupole_coupling_size_MHz": 7.16, "highest_NQR_line_MHz": 3.64}, "Ni4": {"Vzz_1e21_V_per_m2": -4.64, "asymmetry": 0.22, "isotope": "61Ni", "quadrupole_coupling_size_MHz": 18.2, "highest_NQR_line_MHz": 9.17}, "Ni5": {"Vzz_1e21_V_per_m2": -0.41, "asymmetry": 0.92, "isotope": "61Ni", "quadrupole_coupling_size_MHz": 1.6, "highest_NQR_line_MHz": 0.907}}}, "ground_state": {"method": "r²SCAN", "program": "our DFT code", "energy_above_hull_meV_per_atom": 47, "magnetic_order": "ferromagnetic"}, "notes_on_the_results": {"notes": ["In 10²¹ V/m², Vzz comes out as −0.23 (asymmetry 0.00) at Ni2. That isn't given as a value, since it changes much with the k-points.", "By Löwdin's projections, Nb's d orbitals hold 4.49 electrons, and dxy + dx²−y² − (dxz + dyz)/2 − dz² is −0.02, with z along the axis of Vzz. These counts move charge from anions to cations, so they compare only between sites with like neighbours, and to about 0.03 electron. A positive imbalance makes Vzz more positive, but uneven p orbitals, which aren't counted, often outweigh it.", "At Sc, Ni1, Ni3, Ni4 and Ni5, a coarser mesh of k-points may change the gradient by up to a quarter, or by 0.04 × 10²¹ V/m² where it is small.", "Where the asymmetry is near 1, Vzz's sign and axis say little."]}, "run_times": {"this_property": ["Our DFT code, r²SCAN single point with electric field gradients, 2 runs (16 atoms, spin-polarised): 65 s (490 k-points) and 3.1 min (972 k-points) on 16 vCPUs (Intel Xeon).", "Our DFT code, r²SCAN single point (16 atoms, 1,176 k-points, spin-polarised): 5.3 min on 16 vCPUs (Intel Xeon).", "Together these used 2.5 vCPU-hours."]}}